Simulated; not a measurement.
{"subject": "Segregation of N as an interstitial to the coincidence interface of B20 CoSi(001) with Ru(0001)", "series": ["Guests as interstitials at the coincidence interface of B20 CoSi(001) with Ru(0001), in which the guest changes", "N as an interstitial at the interfaces of CoSi (B20), in which the other material or the faces that meet changes"], "method": "Plane-wave PAW r²SCAN, at a cutoff of 510 eV, with no spin–orbit coupling, zero-point energy or entropy. The periodic cell has 180 sites and one guest for every 0.96 nm² of the interface, 9.8 Å from its images. Its size is fixed, and its second interface, whose atoms are held, is 13.6 Å away across the CoSi. The learned potential PET-MAD proposed forms at the interface from 66 starts. r²SCAN relaxed 6 of those forms, mostly the likeliest to be lowest. The perfect crystal, in a cell of 128 sites, was searched likewise. Throughout, the perfect crystal included, the guest is an added atom. It may prefer another sort of site, which isn't compared here. A guest beside a vacancy wasn't tried, and a large one may lie lower there. Nor was it tried on the sites of the Ru or inside that, where it may lie lower. Relaxations ran to 0.015 eV/Å, looser than the program's default, on 4 k-points with a Gaussian smearing of 0.25 eV. Each energy is a single point on 26 k-points, at a smearing of 0.15 eV, with a search for lower electronic states, extrapolated to no smearing. In those the program solves a few k-points and interpolates to the rest, which isn't its default, and the search's trials take a coarser mesh. The other cells' meshes are about as dense. The other methods are such single points on r²SCAN's lowest structures, scaled to their own volume of CoSi: PBEsol (480 eV, lengths × 1.0007) and RPBE (480 eV, lengths × 1.0174). Neighbours are an element's atoms up to 1.25 times as far as its nearest. A segregation energy is a form's energy less that of the guest's lowest form in the perfect crystal, so a negative one means that the interface binds it. Whether the guest would dissolve or precipitate isn't tested.", "known_errors": "In our tests on 6 cases at interfaces, twice the area moved the lowest segregation energy by 0.04 eV on average (8% of the mean size, and at most 0.11 eV), and the change in the work of separation by 0.07 eV on average (8% of the mean size, and at most 0.18 eV). Harder searches on other potentials found a form over 0.05 eV lower, in the bulk or at the interface, in none of 20 random cases, and on the faces in 4 of 20. None of those tests had a compound wire or SiO2. An added guest in a conducting compound has many forms. ", "lab_check": "Too few measurements could be compared to pass or fail our segregation energies at interfaces. Against the only one, a loosely measured enthalpy at Al's interface with Al₂O₃, r²SCAN bound the guest too weakly, by 57% of the measured size.", "clean_interface": {"method": "r²SCAN", "surface_cells_of_wire_and_partner": [5, 15], "angle_between_their_shortest_lattice_vectors_deg": 11.6, "wire_strain_percent": 0, "partner_principal_strains_percent": [2.5, -1.4], "wire_thickness_A": 13.6, "partner_thickness_A": 8.5, "wire_atoms_in_a_full_layer": 20, "wire_atoms_added_at_the_interface": 0, "wires_outer_layers": [{"atoms": 20, "spacing_from_the_partners_first_layer_A": 2.33}], "pairs_across_the_interface": {"Co-Ru": {"shortest_A": 2.32, "within_3.26_A": {"pairs_per_nm2": 27.1, "mean_A": 2.82}}, "Si-Ru": {"shortest_A": 2.28, "within_3.08_A": {"pairs_per_nm2": 25.0, "mean_A": 2.67}}}, "work_of_separation_J_m2": 3.57, "work_of_parting_one_layer_within_the_wire_J_m2": 3.4, "doubts": ["Some of these results are doubtful; see the notes after them."], "found_by": "learned potentials' searches over translations and the number of the wire's formula units, with the lowest forms relaxed in r²SCAN. The orientation and termination were chosen, and the interface was kept sharp.", "notes_on_the_results": {"doubts": ["It has an electronic state 0.23 eV a cell below the one in which it was relaxed."]}}, "doubts": ["Some of these results are doubtful; see the notes after them."], "in_the_perfect_crystal": [{"form": "interstitial", "r²SCAN": {"nearest_site_of_the_clean_cell_A": 1.31, "guest_to_neighbours_A": {"Si": [1.69, 1.7], "Co": [1.8, 1.98, 2.07]}, "guest_Voronoi_volume_A3": 7.5, "largest_move_of_the_host_A": 0.4, "guest_Bader_charge_e": -2.02}}], "at_the_interface": [{"form": "interstitial, on the plane", "such_places_per_nm2": 1.04, "r²SCAN": {"nearest_site_of_the_clean_cell_A": 1.77, "guest_to_neighbours_A": {"Co": [1.88], "Ru": [1.92, 1.95, 1.97], "Si": [2.44, 2.66, 2.7]}, "guest_Voronoi_volume_A3": 9.3, "largest_move_of_the_host_A": 0.26, "guest_Bader_charge_e": -1.02, "segregation_energy_eV": -2.02}}, {"form": "interstitial, on the plane", "such_places_per_nm2": 1.04, "r²SCAN": {"nearest_site_of_the_clean_cell_A": 1.52, "guest_to_neighbours_A": {"Si": [1.87], "Ru": [1.94, 1.99, 2.04], "Co": [2.0]}, "guest_Voronoi_volume_A3": 8.8, "largest_move_of_the_host_A": 0.36, "guest_Bader_charge_e": -1.4, "segregation_energy_eV": -1.94}}, {"form": "interstitial, on the plane", "such_places_per_nm2": 1.04, "r²SCAN": {"nearest_site_of_the_clean_cell_A": 1.75, "guest_to_neighbours_A": {"Co": [1.86], "Ru": [1.93, 1.95, 1.95]}, "guest_Voronoi_volume_A3": 9.4, "largest_move_of_the_host_A": 0.4, "guest_Bader_charge_e": -0.99, "segregation_energy_eV": -1.85}}, {"form": "interstitial, 0.2 Å from the plane, towards the Ru", "such_places_per_nm2": 1.04, "r²SCAN": {"nearest_site_of_the_clean_cell_A": 1.75, "guest_to_neighbours_A": {"Co": [1.82], "Ru": [1.92, 1.94, 1.95], "Si": [1.94]}, "guest_Voronoi_volume_A3": 8.5, "largest_move_of_the_host_A": 0.26, "guest_Bader_charge_e": -1.35, "segregation_energy_eV": -1.83}}, {"form": "interstitial, 0.2 Å from the plane, towards the Ru", "such_places_per_nm2": 1.04, "r²SCAN": {"nearest_site_of_the_clean_cell_A": 1.68, "guest_to_neighbours_A": {"Co": [1.79], "Ru": [1.89, 1.93, 1.95]}, "guest_Voronoi_volume_A3": 9.1, "largest_move_of_the_host_A": 0.35, "guest_Bader_charge_e": -1.02, "segregation_energy_eV": -1.77}}, {"form": "interstitial, on the plane", "such_places_per_nm2": 1.04, "r²SCAN": {"nearest_site_of_the_clean_cell_A": 1.36, "guest_to_neighbours_A": {"Si": [1.8], "Ru": [1.89, 1.97, 2.11], "Co": [2.06]}, "guest_Voronoi_volume_A3": 9.0, "largest_move_of_the_host_A": 0.45, "guest_Bader_charge_e": -1.42, "segregation_energy_eV": -1.68}}], "lowest_form": {"segregation_energy_eV": {"r²SCAN": -2.02, "PBEsol": -2.33, "RPBE": -2.03}, "agreement": "The methods agree on the sign. In r²SCAN, PBEsol and RPBE the interface binds the guest. They span 0.31 eV, or 13% of the largest."}, "cohesion": {"method": "The cell is parted between its two materials by 13 Å of vacuum, with a dipole correction, and relaxed. The change in the work of separation is the guest's energy on the faces less that in its lowest form at the interface (Rice and Wang's measure), so a positive one strengthens it and a negative one embrittles it. This is ideal brittle parting, with no plasticity, and it matters only as far as the guest gathers there. r²SCAN relaxed 3 of the potential's forms on the faces. The two materials stay joined at the cell's second interface.", "lab_check": "This sort missed its lab check, of the sign of a guest's effect on adhesion. With the guest in the lowest form that counted on either face, r²SCAN (in some cases r²SCAN+rVV10) had the right sign in 12 of 13 cases where it lowers a measured adhesion, and in 6 of 11 where it raises one (3 of 11 before we found values on oxides' faces unsound, and stopped counting them). With the guest kept on the wire's face those were 9 of 13 and 9 of 11. Most of the measurements are loose, and a bare face can be far more reactive than a real one.", "doubts": ["Some of these results are doubtful; see the notes after them."], "with_the_guest_on_the_face_of_the_wire": {"form": "added, 0.6 Å beyond the outermost plane of the face of CoSi", "r²SCAN": {"guest_to_neighbours_A": {"Si": [1.71, 1.76], "Co": [2.06, 2.33]}, "largest_move_of_the_host_A": 0.27, "guest_Bader_charge_e": -2.04, "change_in_work_function_eV": 0.12, "segregation_energy_eV": -3.17}, "change_in_work_of_separation_eV_per_guest": {"r²SCAN": -1.15, "PBEsol": -0.49, "RPBE": -0.8}, "at_this_coverage": {"r²SCAN": {"J_m2": -0.19, "percent_of_the_clean_work": -5.4}}, "agreement": "The methods agree on the sign. In r²SCAN, PBEsol and RPBE it lowers the work of this parting, which isn't the easiest. They span 0.66 eV, or 57% of the largest."}, "with_the_guest_on_the_face_of_the_other_material": {"form": "added, 1.0 Å beyond the outermost plane of the face of Ru", "r²SCAN": {"guest_to_neighbours_A": {"Ru": [1.91, 1.91, 1.91]}, "largest_move_of_the_host_A": 0.12, "guest_Bader_charge_e": -0.93, "change_in_work_function_eV": 0.11, "segregation_energy_eV": -4.18}, "change_in_work_of_separation_eV_per_guest": {"r²SCAN": -2.16, "PBEsol": -1.88, "RPBE": -1.99}, "at_this_coverage": {"r²SCAN": {"J_m2": -0.36, "percent_of_the_clean_work": -10.1}}, "agreement": "The methods agree on the sign. In r²SCAN, PBEsol and RPBE it lowers the work of separation of the interface. They span 0.28 eV, or 13% of the largest."}, "notes_on_the_results": {"doubts": ["In r²SCAN and RPBE, on the faces, the cell without the guest is magnetic, which may be an artefact.", "The clean CoSi parts more easily within itself, so this isn't where the joint would break, and its own atoms may also gain by staying on the other face."]}}, "structure": {"about": "The lowest form at the interface, relaxed in r²SCAN, in Å, from the guest outwards. The interface is normal to z.", "cell": [[8.764, 4.382, 0.0], [-4.382, 8.764, 0.0], [-0.445, -0.532, 22.014]], "atoms": "N 0.00 0.00 0.00; Co -0.19 -0.34 -1.84; Ru -0.55 -1.52 1.04; Ru 1.60 0.37 1.05; Ru -1.09 1.22 1.10; Si 2.15 -0.48 -1.06; Si -2.38 -0.35 -1.12; Si 0.61 1.95 -1.78; Co -1.61 1.95 -1.09; Si 0.70 -2.51 -1.68; Co -1.44 -2.54 -1.11; Ru 0.99 2.95 0.79; Ru 0.02 0.06 3.22; Ru 2.13 -2.28 1.07; Ru -3.20 -0.52 1.04; Co 2.74 1.74 -1.03; Co 1.94 0.55 -3.14; Si -1.57 -1.66 -3.20; Co -2.44 0.58 -3.17; Si -0.19 0.53 -4.01; Ru 0.57 -2.57 3.09; Ru -2.05 -1.64 3.11; Ru 0.05 -3.99 0.82; Co 2.94 -2.60 -1.12; Ru 2.63 -0.79 3.07; Ru 2.03 1.88 3.11; Ru -0.54 2.70 3.13; Ru -2.57 -3.14 1.02; Ru -2.66 0.97 3.09; Ru -1.55 3.81 0.99; Ru -3.67 2.09 0.77; Ru 4.17 -0.55 0.85; Ru 3.65 2.15 1.10; Co 0.69 -1.60 -4.07; Co -0.23 4.04 -1.85; Si -1.57 2.76 -3.23; Si -3.77 1.88 -1.78; Si 2.85 -1.67 -3.24; Co 4.22 -0.37 -1.92; Si 1.97 4.10 -1.00; Si -3.76 -2.57 -1.24; Si -2.57 4.06 -1.06; Co 0.69 2.77 -4.05; Co -4.62 -0.43 -1.78; Si 2.84 2.69 -3.16; Co -0.26 -4.73 -1.92; Co 1.94 -3.80 -3.19; Si -2.38 -4.69 -0.97; Ru -1.45 -4.28 3.08; Ru -0.50 -1.43 5.26; Ru 1.60 0.37 5.23; Co -2.46 -3.78 -3.14; Ru -1.12 1.24 5.24; Si -0.21 -3.84 -4.01; Ru 1.44 4.46 3.06; Ru 3.22 -3.43 3.08; Ru 4.66 0.92 3.09; Ru -3.23 3.56 3.02; Ru 0.37 5.62 0.85; Ru -4.67 -0.78 3.22; Co -3.69 -1.60 -4.08; Si 2.01 -0.30 -5.38; Ru -5.68 0.36 1.05; Si 4.21 0.55 -4.00; Co -1.51 1.85 -5.34; Si -2.38 -0.30 -5.39; Si 5.09 -2.47 -1.68; Ru 2.15 -2.25 5.17; Si -4.59 0.51 -3.96; Co -1.51 -2.53 -5.34; Ru -3.05 -0.49 5.27; Ru 0.98 3.03 5.26; Co -3.71 2.77 -4.07; Co 1.95 4.95 -3.14; Ru -1.93 -5.81 1.09; Co -5.85 1.83 -1.03; Co -0.24 -0.36 -6.24; Ru 5.22 -1.70 3.03; Co 2.87 1.84 -5.33; Si -0.19 4.92 -3.98; Ru -5.22 1.82 3.13; Si 0.64 1.89 -6.19; Ru -2.56 -3.09 5.16; Ru 0.10 -4.05 5.17; Co 2.88 -2.54 -5.35; Ru 3.57 2.09 5.19; Ru 4.16 -0.54 5.18; Ru -1.70 3.89 5.16; Co 5.08 -1.61 -4.07; Si 0.64 -2.50 -6.20; Ru -3.70 2.12 5.23; Si -1.58 -6.04 -3.20; Si 2.01 4.08 -5.37; Si -2.39 4.08 -5.39; Ru 0.04 0.18 7.30; Co -0.24 4.03 -6.24; Si -3.76 1.89 -6.19; Co 4.15 -0.35 -6.25; Si -2.38 -4.67 -5.38; Si -3.75 -2.50 -6.20; Ru 0.65 -2.62 7.21; Ru 4.77 -3.15 5.22; Ru -0.65 2.76 7.22; Co -4.63 -0.35 -6.24; Co 1.96 0.56 -7.52; Ru -5.81 0.38 5.22; Ru 2.02 1.87 7.33; Co -0.24 -4.73 -6.25; Ru 2.57 -0.78 7.41; Si -1.55 -1.68 -7.58; Co -2.43 0.56 -7.51; Ru -1.96 -5.77 5.13; Ru -2.63 1.00 7.46; Ru -2.11 -1.65 7.53; Co -5.89 1.83 -5.32; Si -1.56 2.71 -7.57; Si 2.83 -1.68 -7.58; Si 5.02 -2.50 -6.20; Si -0.18 0.51 -8.36; Si 2.84 2.69 -7.56; Ru -1.56 -4.27 7.20; Ru -4.64 -0.82 7.20; Co 0.69 -1.64 -8.43; Ru 3.16 -3.38 7.30; Co 1.95 -3.83 -7.53; Ru 4.69 1.01 7.22; Co -2.43 -3.82 -7.53; Ru -3.24 3.62 7.33; Co 0.69 2.74 -8.42; Ru 1.46 4.50 7.53; Ru 5.32 -1.59 7.20; Co 1.95 4.94 -7.51; Ru -5.33 1.89 7.27; Si -0.18 -3.88 -8.40; Co -3.69 -1.65 -8.43; Si 4.21 0.49 -8.39; Si -0.77 0.06 9.43; Si -4.56 0.51 -8.37; Co 0.16 -2.01 9.34; Co 0.34 2.13 9.34; Co -3.69 2.76 -8.43; Si -0.18 4.88 -8.38; Si -1.56 -6.06 -7.57; Co -1.48 1.82 -9.68; Co 5.07 -1.64 -8.44; Si 2.03 -0.35 -9.78; Si 3.79 0.03 9.27; Si -2.39 -0.32 -9.75; Co -1.50 -2.57 -9.71; Si -1.93 2.23 9.76; Si -0.49 -4.33 9.25; Si -0.51 4.30 9.27; Co 1.59 0.02 10.13; Si 2.40 -2.17 9.73; Co 2.91 1.80 -9.70; Co -4.11 -2.13 9.33; Co 2.89 -2.58 -9.71; Co -4.08 2.23 9.37; Si -1.99 -2.22 10.03; Si 2.47 2.17 9.98; Co -0.24 -0.36 -10.54; Co -2.88 0.06 10.17; Si -5.07 0.11 9.29; Co 4.62 -2.25 9.31; Si 0.67 1.84 -10.53; Si 2.03 4.05 -9.73; Si -2.36 4.05 -9.81; Si 0.66 -2.51 -10.58; Co 1.59 -4.30 10.08; Si -2.36 -4.72 -9.81; Co 1.57 4.42 10.21; Co -2.82 -4.37 10.03; Co -0.22 3.97 -10.62; Si -3.74 1.89 -10.54; Co 4.16 -0.40 -10.64; Co -5.86 1.82 -9.68; Si -3.72 -2.53 -10.57; Co -4.61 -0.36 -10.59; Co -0.23 -4.74 -10.64; Si -1.96 -6.57 9.79; Si 5.02 -2.54 -10.55"}, "notes_on_the_results": {"doubts": ["r²SCAN gives CoSi moments here that are probably that functional's error, and which have moved its values at such interfaces by up to about 30%. So the other methods are the better guide.", "In r²SCAN, at the interface, the cell without the guest is magnetic, which may be an artefact."]}, "run_times": ["relaxations with the learned potential PET-MAD, which propose the guest's sites, 4 runs (128 to 180 atoms): 270 to 429 s each on 16 vCPUs (AMD EPYC, Intel Xeon).", "r²SCAN relaxation, 10 runs (128 to 181 atoms): 131 to 2,826 s each on 8 vCPUs (AMD EPYC, Intel Xeon).", "r²SCAN single point, with a search for lower electronic states, in the DFT code, 3 runs (128 to 180 atoms): 32 to 241 s each on one H200.", "r²SCAN single point, with a search for lower electronic states, in the DFT code (129 atoms): 1,040 s on 16 vCPUs (AMD EPYC).", "PBEsol stresses of the perfect crystal, for its lattice, in the DFT code (8 atoms): 11 s on 16 vCPUs (AMD EPYC).", "PBEsol single point, with a search for lower electronic states, in the DFT code (129 atoms): 360 s on 16 vCPUs (AMD EPYC).", "PBEsol single point, with a search for lower electronic states, in the DFT code (128 atoms): 21 s on one H200.", "RPBE stresses of the perfect crystal, for its lattice, in the DFT code (8 atoms): 11 s on 16 vCPUs (AMD EPYC).", "RPBE single point, with a search for lower electronic states, in the DFT code (129 atoms): 407 s on 16 vCPUs (AMD EPYC).", "RPBE single point, with a search for lower electronic states, in the DFT code, 5 runs (128 to 181 atoms): 24 to 64 s each on one H100.", "r²SCAN single point, with a search for lower electronic states, in the DFT code, in which at least one calculation stopped for want of memory (180 atoms): 9,975 s on 16 vCPUs (AMD EPYC).", "r²SCAN single point, with a search for lower electronic states, in the DFT code, 8 runs (181 atoms): 61 to 270 s each on one H100.", "PBEsol single point, with a search for lower electronic states, in the DFT code, 4 runs (180 to 181 atoms): 25 to 115 s each on one H100.", "r²SCAN relaxation (180 atoms): 33 s on one H200.", "r²SCAN relaxation, 3 runs (181 atoms): 1,170 to 5,199 s each on 16 vCPUs (AMD EPYC, Intel Xeon).", "r²SCAN relaxation (180 atoms): 38 s on one H100.", "PBEsol single point, with a search for lower electronic states, in the DFT code (180 atoms): 1,517 s on 32 vCPUs (Intel Xeon).", "RPBE single point, with a search for lower electronic states, in the DFT code (180 atoms): 2,404 s on 32 vCPUs (Intel Xeon)."]}